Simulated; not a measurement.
{"formula": "MgPt3(SO4)6", "space_group": "R3", "property": "lattice thermal conductivity", "of": {"temperature_K": 600}, "method": {"name": "the phonons' Boltzmann equation with three-phonon, four-phonon and isotope scattering but none by spins, and wave-like tunnelling between branches, on forces from r²SCAN", "program": "The DFT code, phono3py 4.13 and FourPhonon 1.3, with our own scripts for the force constants", "known_error": "In our tests near 300 K, some in PBEsol, crystals that were too anharmonic for this method or had imaginary modes came out at 0.3 to 4 times the measured value."}, "notes": ["The crystal is taken as perfectly ordered, and any mixing of its elements on one kind of site, as in a solid solution, would usually lower the conductivity, and greatly if their masses differ widely.", "The forces are those of the ferromagnetic state that was calculated, at 0 K. Heat that the spins carry is left out, and so is their scattering of phonons. That scattering would lower the lattice's part, above all where the spins are disordered. In our test at 300 K, MnF₂, MnO and MnTe, and NiO and Fe₂O₃ with a U, came out at 0.7 to 1.4 times their measured conductivities, but Cr₂O₃ at 3.4 times.", "An element's sites are numbered in the order in which the structure lists them.", "Wavevectors q are in the reciprocal axes of the conventional cell.", "The values leave out spin–orbit coupling.", "The remaining notes are on the crystal's structure and ground state.", "With spin–orbit coupling a gap in r²SCAN is usually too narrow, so it needn't be nearer the real one than the gap without.", "The magnetic orders were compared without spin–orbit coupling, which is strong on Pt, and can change which is lowest.", "r²SCAN can choose the wrong magnetic order, or give one to a crystal that really has none."], "caution": "Some of these results are doubtful; see the notes after them.", "structure": {"cell": {"a": 8.155, "c": 22.857}, "sites": [["Mg", "3a", 0, 0, 0.0006], ["Pt", "3a", 0, 0, 0.2002], ["Pt", "3a", 0, 0, 0.5154], ["Pt", "3a", 0, 0, 0.7141], ["S", "9b", 0.0312, 0.3636, 0.2716], ["S", "9b", 0.0318, 0.653, 0.7766], ["O", "9b", 0.0285, 0.8113, 0.056], ["O", "9b", 0.059, 0.2196, 0.9413], ["O", "9b", 0.1006, 0.2416, 0.5611], ["O", "9b", 0.1013, 0.5342, 0.9184], ["O", "9b", 0.1204, 0.433, 0.328], ["O", "9b", 0.1596, 0.7335, 0.4396], ["O", "9b", 0.1837, 0.7585, 0.8229], ["O", "9b", 0.2143, 0.7799, 0.1296]], "relaxed_in": "r²SCAN", "starting_structure": "a guess, made by putting other elements into another crystal's structure, and relaxing or resizing it with learned potentials"}, "values": {"conductivity_W_per_m_K": null}, "ground_state": {"method": "r²SCAN", "program": "dft", "energy_above_hull_meV_per_atom": 16, "magnetic_order": "ferromagnetic", "kind_of_order_is_decided_in_this_method": false}, "notes_on_the_results": {"notes": ["The conductivity isn't settled, since the calculation gives its phonons a mean width of 10.3% of their frequencies, which is too wide for the method, whose limit is 8%. That width may be the method's error, since the crystal has stiff bonds, with phonons up to 1303 cm⁻¹, and where such bonds swing, as in a molecular ion, this method can overstate four-phonon scattering. Without four-phonon scattering, whose calculated rates are unsure once they are so high, the mean width would be 4.0%. The fitted force constants give no imaginary phonon.", "The mesh of phonons is too coarse for it. The solution itself came to 0.81 W/(m K), as a mean over directions. That and the figures below may be far off, and count as no values. In our tests, crystals that were too anharmonic mostly came out at 0.4 to 0.9 times their measured conductivities, but CuI at 4 times. The force constants were fitted to the forces in 88 randomly displaced supercells, with Born charges found by perturbation theory with PBEsol+U, on the crystal as relaxed in that, with a U of 2.5 eV on Pt.", "By direction, the solution came to 0.85 W/(m K) in the plane of a and b, and 0.74 along c. These values by direction aren't settled, since the mesh of phonons is too coarse for them.", "The heat capacity is 2.74 MJ/(m³ K). In displacements as large as classical thermal motion's, the cubic forces are 19% of the harmonic ones. The strongest bonds set that figure, which says little of a loosely held atom. Over all the modes, most of which carry little heat, the phonons' widths are on average 10.3% of their frequencies, and would be 4.0% without four-phonon scattering. Four-phonon collisions make 39% of the scattering of those that carry the heat.", "Half of the heat is carried by phonons below 29 cm⁻¹, and nine tenths below 229, in a spectrum that reaches 1303 and whose widest gap runs from 681 to 900. Half is carried by free paths of over 7.5 nm, in modes that hold 0.17% of the heat capacity. Half is carried by phonons that are faster than 2.6 km/s, and half by those that live longer than 3.1 ps. These medians follow whichever modes still carry the heat, so more scattering can raise them.", "By frequency, in steps of 50 cm⁻¹ from zero, the shares of the heat are 75, 7, 4, 2, 3, 3 and 1%, with 4% above 350. By branch, counted from the lowest at each wavevector, the first 6 carry 27, 43, 9, 1, 1 and 1%, and the other 96 together 20%.", "These are the 8 modes with the largest shares of the heat on this mesh of 225 wavevectors, each with its number of equivalent wavevectors, its frequency, speed and lifetime, and their joint share: branch 2 at q = (0, 1/5, 1/3), ×6, 29 cm⁻¹, 2.6 km/s, 12 ps, 15.6%; branch 2 at q = (1/5, 0, 0), ×6, 26 cm⁻¹, 2.6 km/s, 6.3 ps, 10.4%; branch 1 at q = (0, 1/5, 1/3), ×6, 24 cm⁻¹, 2.4 km/s, 7.5 ps, 8.7%; branch 1 at q = (1/5, 0, 0), ×6, 25 cm⁻¹, 2.6 km/s, 5.3 ps, 8.6%; branch 2 at q = (1/5, 0, 1/3), ×6, 29 cm⁻¹, 2.7 km/s, 3.4 ps, 5.0%; branch 1 at q = (0, 0, 1/3), ×2, 12 cm⁻¹, 2.7 km/s, 11 ps, 2.9%; branch 3 at q = (1/5, 0, 1/3), ×6, 46 cm⁻¹, 3.5 km/s, 0.97 ps, 2.4%; branch 3 at q = (1/5, 0, 0), ×6, 41 cm⁻¹, 3.9 km/s, 0.58 ps, 2.1%. The modes nearest Γ also stand for the longer waves that the mesh misses, so their shares, and those of the lowest frequencies, depend on the mesh. The four-phonon rates are sampled at random, so the lifetime and share of a mode that is scattered mostly that way can be far off.", "It would be 36% higher without four-phonon scattering, the same with one isotope of each element, and the same by relaxation times. Tunnelling between modes gives 73% of it, or 0.59 W/(m K), which is left out of the shares of the heat above. Our own correction for the longest sound waves, which phono3py's mesh samples poorly, gives 6% of the conductivity. In grains of 100 nm, whose walls scatter every phonon, it is 0.79 W/(m K), or 98% as much. That includes 0.59 W/(m K) of tunnelling, which was calculated again with the walls' scattering added to the modes' widths. Of the heat in those grains, tunnelling aside, half is carried below 29 cm⁻¹ and nine tenths below 244, and the lowest three branches carry 75%. Tunnelling isn't calculated again for the mean values without four-phonon scattering and with one isotope of each element, but is held at 0.59 W/(m K).", "By the fitted force constants, the lowest optical mode at Γ is 74 cm⁻¹, with 50% of its kinetic energy on O (15% on O5 and 13% on O3) and 44% on Pt (35% on Pt3); and the lowest mode of the waves that double the cell, at q = (0, 0, 3/2), is 40 cm⁻¹, with 55% of its kinetic energy on O (25% on O5), 35% on Pt (21% on Pt1 and 13% on Pt3) and 10% on S. Under 40 cm⁻¹ the fit can be off by tens of cm⁻¹, and can hide a weak instability. A mode can be low because its atoms are heavy, so these shares needn't show which atom is held most loosely.", "At 600 K its phonons are strongly damped. Heat then also shifts their frequencies, which is left out, and can change the value by a third or more. The widths and the four-phonon share may be too high, and the conductivity too low, since the crystal has stiff bonds, with phonons up to 1303 cm⁻¹, and where such bonds swing, as in a molecular ion, this method can overstate four-phonon scattering.", "A separate calculation of its harmonic spectrum, by frozen waves, found no imaginary mode at its own wavevectors.", "The remaining notes are on the crystal's structure and ground state.", "The magnetic order is undecided, since the lowest states are too close to rank with confidence. The spins lie 8.2 Å or more apart and hardly couple, so they would be paramagnetic at all but the lowest temperatures.", "Without a U, the gap in r²SCAN of a compound with moments on an open d shell can be several times too narrow."]}, "run_times": {"this_property": ["Drawing of randomly displaced supercells: 6 s on 4 vCPUs (AMD EPYC).", "r²SCAN single point, 96 runs (spin-polarised): from 31 s (102 atoms, 4 k-points) to 5.0 min (170 atoms, 12 k-points) on 16 vCPUs, summing to 2.6 h.", "PBEsol+U single point (34 atoms, 25 k-points, spin-polarised): 33 s on 4 vCPUs (Intel Xeon).", "PBEsol+U single point (34 atoms, 98 k-points, spin-polarised): 29 s on 16 vCPUs (Intel Xeon).", "PBEsol+U relaxation (34 atoms, 25 k-points, spin-polarised, 8 steps): 27 s on 16 vCPUs (Intel Xeon).", "PBEsol+U single point with band energies, 2 runs (34 atoms, 98 k-points, spin-polarised): 74 s (bands at 47 k-points) and 2.8 min (bands at 45 k-points) on 16 vCPUs (Intel Xeon).", "PBEsol+U DFPT permittivity and Born charges with their ground state (34 atoms, 4×4×4 k-mesh, further k-points of its own for the field's response, spin-polarised): 5.5 min on 16 vCPUs (Intel Xeon).", "phono3py and FourPhonon, phonon Boltzmann transport with three-phonon scattering and randomly sampled four-phonon processes, after a fit of force constants to given forces (34 atoms, 225 three-phonon q-points): 17 min on 16 vCPUs (AMD EPYC).", "Together these used 49 vCPU-hours."]}}